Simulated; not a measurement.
{"formula": "Ge2Sb2Se5", "space_group": "P-3m1", "property": "orbital make-up of the electronic states", "method": {"name": "r²SCAN+rVV10, with Löwdin's projections of the states", "program": "our DFT code", "known_error": "In our tests on 61 crystals, our DFT code and VASP agreed within 0.05 eV on a centre and 1 point on a share nine times in ten, but another choice of orbitals often changes a share by 10 to 60% of itself, and typically moves a centre by 0.1 eV, or by 0.3 for an early metal's d and 0.7 for a metal's p."}, "notes": ["Our DFT code projects the states on free atoms' orbitals, made orthogonal by Löwdin's method, and our own script averages over energy, so counts and shares are approximate.", "A shell's centre is the mean energy of the middle 80% of its filled states, over all its element's atoms, and its marks are the means around their 10% and 90% points. Its count includes its share of the bonds, so a formally empty shell has one too.", "Energies are from the valence-band top, and states are counted down to −17 eV. A shell may have gaps between its marks, so its centre is a mean and needn't be a level. Weight in a distant band can pull a mark far out, and the centre too.", "The shares of the highest filled and the lowest empty state are means over any states that are degenerate with them. Those within 0.3 eV can differ, since a flatter band nearby can outweigh that state.", "The rest of the states lies in shells that aren't named, such as most elements' outer s, or in no orbital, as between the atoms.", "These states are calculated without spin–orbit coupling, which would split Sb 5p and Se 4p, and could mix or swap the make-up of the band edges.", "The remaining notes are on the crystal's structure and ground state.", "The ground state's two gaps alone don't show whether spin–orbit coupling has inverted the bands."], "caution": "The crystal's structure or ground state is in some doubt; see the notes after the results.", "structure": {"cell": {"a": 3.997, "c": 16.174}, "sites": [["Ge", "2d", "1/3", "2/3", 0.0998], ["Sb", "2c", 0, 0, 0.3156], ["Se", "1a", 0, 0, 0], ["Se", "2d", "1/3", "2/3", 0.4114], ["Se", "2d", "1/3", "2/3", 0.8027]], "relaxed_in": "r²SCAN+rVV10", "starting_structure": "a calculated one, made by putting other elements into a structure from the Materials Project or the Crystallography Open Database and relaxing it with the learned potential PET-OMat"}, "values": {"filled_shells": {"Ge 4s": {"electrons_per_atom": 1.9, "centre_eV": -7.26, "lower_mark_eV": -10.8, "upper_mark_eV": -1.1}, "Ge 4p": {"electrons_per_atom": 1.9, "centre_eV": null, "lower_mark_eV": null, "upper_mark_eV": -1.7}, "Sb 5s": {"electrons_per_atom": 1.9, "centre_eV": -8.93, "lower_mark_eV": -12.9, "upper_mark_eV": -1.6}, "Sb 5p": {"electrons_per_atom": 2.5, "centre_eV": null, "lower_mark_eV": null, "upper_mark_eV": -2.4}, "Se 4p": {"electrons_per_atom": 4.4, "centre_eV": -3.38, "lower_mark_eV": -7.1, "upper_mark_eV": -1.1}}, "shares_within_0.3_eV_of_the_valence_band_top_percent": {"Se 4p": 63, "Ge 4s": 12, "Sb 5s": 12, "Ge 4p": 5, "Sb 5p": 4, "the rest": 5}, "shares_within_0.3_eV_of_the_conduction_band_bottom_percent": {"Sb 5p": 35, "Ge 4p": 34, "Se 4p": 10, "Sb 5s": 1, "the rest": 19}, "shares_of_the_highest_filled_state_percent": {"Se 4p": 65, "Sb 5s": 16, "Ge 4s": 7, "Sb 5p": 6, "the rest": 6}, "shares_of_the_lowest_empty_state_percent": {"Ge 4p": 43, "Sb 5p": 29, "Se 4p": 3, "the rest": 25}}, "ground_state": {"method": "r²SCAN+rVV10", "program": "our DFT code", "energy_above_hull_meV_per_atom": 41, "magnetic_order": "none"}, "notes_on_the_results": {"notes": ["Part of Ge 4p lies far down, among the s bands, which pull its lower mark down to −13.1 eV, and can pull its centre too, which comes out at −4.67 eV, so neither is given as a value.", "Part of Sb 5p lies far down, among the s bands, which pull its lower mark down to −11.7 eV, and can pull its centre too, which comes out at −4.80 eV, so neither is given as a value.", "The remaining notes are on the crystal's structure and ground state.", "In r²SCAN+rVV10, a gap as narrow as this crystal's is often half the real one, or less."]}, "run_times": {"this_property": ["Our DFT code, r²SCAN+rVV10 single point with density of states (9 atoms, 243 k-points, 1,024-point k-mesh for the density of states): 16 s on 16 vCPUs (AMD EPYC)."]}}